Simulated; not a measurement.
{"formula": "La2RuSi2", "space_group": "C2/m", "property": "magnetic moments under pressure", "method": {"name": "r²SCAN, from cells of slightly less and more volume with the shape and atoms relaxed, at 0 K", "program": "dft", "known_error": "In our tests of r²SCAN on three strongly magnetic metals, the net moment's fall with pressure was within 12% of the measured one in two of them, but three times too small in YFe₂, and in 29 crystals whose d ln m/d ln V was 1 or more, another meta-GGA found no magnetic order in half, and typically differed by a factor of two in the rest."}, "caution": "The crystal's structure or ground state is in some doubt; see the notes after the results.", "values": {"log_moment_slope_with_log_volume": 2.83, "hydrostatic_bulk_modulus_GPa": 63.8}, "structure": {"cell": {"a": 11.667, "b": 4.306, "c": 10.611, "beta": 120.68}, "sites": [["La", "4i", 0.0043, 0, 0.1723], ["La", "4i", 0.1856, 0, 0.5979], ["Ru", "4i", 0.2796, 0, 0.1215], ["Si", "4i", 0.3235, 0, 0.9257], ["Si", "4i", 0.4878, 0, 0.3696]], "relaxed_in": "r²SCAN", "starting_structure": "a calculated one from the Alexandria database"}, "ground_state": {"method": "r²SCAN", "program": "dft", "energy_above_hull_meV_per_atom": 56, "magnetic_order": "ferromagnetic", "kind_of_order_is_decided_in_this_method": false}, "notes_on_the_results": {"notes": ["With 2% less and more volume (steps of 0.02 in ln V), and the shape and atoms relaxed, in the same magnetic order, the pressure changes by +1.32 and −1.24 GPa, which is a bulk modulus of 63.8 GPa. Each 1% of volume changes a by 0.58%, b by 0.15% and c by 0.28%, and the angles too.", "The integral of the spin density's size, which is 0.11 μB per atom, changes by −6.56% when squeezed and by +4.77% when stretched, so d ln m/d ln V is 2.83. The net moment changes by −0.031 and +0.022 μB per formula unit.", "The remaining notes are on the crystal's structure and ground state.", "The magnetic order is undecided, since a rougher run with opposed spins, which are slight within the atomic spheres, ended near or below parallel spins and wasn't followed up. DFT often gives a metal weak moments that the real one lacks, so this one's may not be real."]}, "run_times": {"this_property": ["r²SCAN relaxation in a fixed cell, 7 runs (10 atoms, 432 k-points, spin-polarised): from 62 s (3 steps) to 2.3 min (5 steps) on 16 vCPUs, summing to 11 min."]}}